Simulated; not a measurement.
{"material": "amorphous SiO₂/largely crystalline HfO₂ with an oxide layer of 50% Hg and 50% Yb", "family": "dipole layers between amorphous silica and largely crystalline hafnia", "design": {"dopant": "Yb", "codopant": "Hg", "share": 50}, "added_cations_1e14_per_cm2": {"Hg": 3.63, "Yb": 3.63}, "method": "Learned potentials made this structure. NEP89 quenched the two films, and PET-MAD relaxed them, and then, with every mass set to 25 u, melted the middle of the stack at 5000 K, held it at 3200 K for 4.5 ps, cooled it to 1400 K in 9 ps and then to 100 K, and relaxed it. r²SCAN in VASP at 420 eV (PAW, Γ point, dipole correction) then relaxed it for up to 12 steps, towards 0.12 eV/Å. Atoms tagged 0 stayed where the potentials put them, and those tagged 2 moved as one body. A threshold shift is the vacuum step of a blank, which is the same stack with a layer of HfO₂, less this stack's. The learned potential is poor for open 4f shells, so it melted Lu in place of Yb, and only the DFT relaxation tells the two apart. There Yb is trivalent, with its 4f electrons held in the core, so their levels are left out of the gap. Our DFT code has no PAW file of Eu, Gd or Yb with 4f in the core, so VASP calculated these cells. The undoped ones are our DFT code's.", "check_against_measurements": "This method missed its check: for six elements, differences between mean shifts were 0.32 V off, where 0.25 was allowed and predicting no change gives 0.44. That supports a large change's direction, and not its size. The other quantities are unchecked. No measured shift was compared for Hg. No measured shift was compared for Yb.", "limits": "There is no silicon channel, gate metal or fixed charge, and the layer was put at the interface by hand. The potentials have no explicit long-range electrostatics. PET-MAD's energies favour large dipoles more than r²SCAN's do, so it probably exaggerates differences between layers. The slab's free faces can set its gap. The melt's height is fixed by an assumed volume for each oxide, which the added thickness mostly repeats.", "note": "This is one small glass. Its step scatters from glass to glass by 0.6 to 1.2 V, depending on the layer, so only the mean of many is a prediction. A state's shares are of its weight inside VASP's PAW spheres, and another division would give other shares.", "zero_of_the_shifts": "The blank only adds HfO₂ to HfO₂, which should shift nothing, yet its vacuum step lies 0.26 ± 0.05 V from that of the stack with no layer, for an unknown cause. So the zero of these shifts is unsure by about that much, and those from the blank were mostly more negative than the measured ones.", "r2SCAN": {"vacuum_step_hafnia_less_silica_eV": -2.277, "slab_gap_eV": 2.633, "highest_filled_state_shares": {"O": 0.97, "Si": 0.01, "Hf": 0.0, "Yb": 0.01, "Hg": 0.01}, "lowest_empty_state_shares": {"O": 0.41, "Si": 0.02, "Hf": 0.05, "Yb": 0.05, "Hg": 0.46}, "threshold_shift_V": 1.823, "largest_force_left_eV_per_angstrom": 0.279, "dopants": {"Hg": {"effective_coordination_number": 2.3, "oxygen_bond_angstrom": 2.089, "share_of_its_oxygens_on_Si": 0.6, "share_of_its_oxygens_on_Hf": 0.3}, "Yb": {"effective_coordination_number": 5.11, "oxygen_bond_angstrom": 2.193, "share_of_its_oxygens_on_Si": 0.65, "share_of_its_oxygens_on_Hf": 0.41}}, "Si_O_Si_bridges": 37, "oxygens_on_one_Si": 23, "O_O_bonds": 0}, "structure_from_the_learned_potentials": {"cell_angstrom": [10.5, 10.5, 29.0], "elements": "O O Si Si Si O O O Si O O Si O O Si O Si O Si Si O O O O O Si O Si O O O O Si O Si Si O O Si O O O O Si O O O O O O Si O O Si O O O O O O Si O Si O Si Si O O O Si Si O O O O O O O Hf O O Hf O Hf O Hf Hf O Hf O Hf Hf O O Hf O O O Hf O O O O O O Hf O O Hf O O Hf O O Hf O Hf O Hf O Hf Hf Hf O Hf O Hf O O O Hf O O O O O O O O O Hf O O Hf O O O Yb Yb O Hg O Hg Yb O Hg O Hg Yb O O O", "tags": "111000111001100110111010000111100000001000100111101011110011111010111000221111211121221112211211222122211221112111112111122122111212121122111112111111111111111111", "positions_angstrom": [[4.756, 0.168, 11.187], [9.265, 1.88, 10.041], [0.25, 5.924, 10.9], [5.177, 0.056, 6.878], [10.236, 8.836, 7.264], [8.065, 0.122, 8.578], [4.891, 1.544, 17.274], [2.212, 0.274, 10.571], [7.408, 2.888, 15.073], [1.141, 4.42, 7.658], [4.697, 5.555, 5.698], [0.919, 0.313, 16.264], [6.949, 1.38, 14.621], [2.021, 5.082, 5.293], [1.091, 3.98, 6.092], [2.902, 9.061, 12.551], [0.803, 5.803, 13.898], [6.965, 6.523, 6.841], [8.099, 0.69, 10.156], [4.961, 4.903, 9.593], [1.127, 6.188, 9.562], [5.476, 10.496, 8.441], [8.238, 7.187, 9.144], [4.266, 1.364, 6.479], [8.49, 2.088, 6.849], [3.159, 6.142, 5.824], [2.283, 10.496, 5.508], [5.2, 0.944, 9.74], [1.081, 5.828, 12.311], [1.332, 2.667, 10.023], [5.548, 6.312, 10.21], [9.384, 10.019, 6.468], [2.674, 8.983, 6.022], [4.204, 9.258, 6.599], [2.622, 1.268, 6.492], [8.585, 3.684, 6.505], [8.774, 4.814, 7.685], [2.877, 6.382, 7.411], [2.37, 1.522, 9.549], [6.706, 0.15, 6.272], [2.934, 7.616, 5.14], [1.292, 8.655, 6.853], [10.484, 2.183, 12.284], [8.154, 0.487, 6.999], [1.854, 2.555, 5.913], [8.438, 9.536, 10.677], [3.323, 4.862, 9.377], [9.951, 5.329, 16.775], [6.859, 1.754, 19.06], [9.471, 7.399, 7.072], [5.243, 2.012, 18.727], [7.084, 4.106, 5.914], [5.88, 8.343, 11.819], [10.377, 2.79, 10.786], [6.643, 1.543, 10.002], [4.325, 9.052, 16.335], [10.009, 3.853, 5.659], [5.543, 4.683, 8.061], [3.03, 1.0, 13.081], [9.893, 7.317, 10.995], [9.195, 8.337, 9.874], [5.456, 3.806, 10.683], [3.175, 10.437, 11.826], [2.164, 1.002, 8.051], [5.742, 6.745, 11.78], [2.068, 5.464, 8.474], [10.037, 4.429, 10.778], [3.943, 1.954, 9.552], [5.091, 10.044, 14.114], [8.352, 6.4, 7.704], [6.032, 5.204, 6.588], [10.206, 9.215, 8.845], [9.464, 3.372, 22.216], [1.958, 10.233, 21.597], [9.721, 1.768, 20.204], [4.868, 3.568, 19.123], [1.841, 6.506, 17.821], [7.276, 4.423, 17.696], [3.401, 8.633, 22.045], [7.265, 6.902, 18.393], [7.485, 7.04, 21.28], [8.236, 8.682, 18.007], [10.043, 8.716, 23.86], [6.051, 3.801, 20.97], [1.989, 1.638, 23.522], [3.17, 1.596, 21.859], [6.025, 5.509, 16.737], [5.104, 5.714, 21.056], [6.4, 9.985, 12.661], [4.218, 3.415, 22.012], [8.776, 1.454, 22.011], [0.573, 0.084, 19.892], [1.262, 8.846, 19.373], [6.9, 4.789, 22.756], [5.993, 0.002, 20.975], [1.723, 3.569, 17.916], [9.855, 7.066, 21.975], [7.302, 7.78, 23.787], [6.026, 6.653, 22.835], [6.554, 6.894, 15.462], [9.969, 10.208, 21.72], [1.594, 3.588, 21.722], [2.07, 8.684, 23.676], [6.816, 2.039, 21.614], [9.856, 7.273, 18.52], [0.715, 6.959, 23.435], [1.812, 6.848, 21.737], [1.904, 1.682, 20.113], [5.752, 7.292, 19.799], [2.443, 5.142, 19.988], [1.982, 5.064, 23.745], [0.244, 7.188, 16.374], [2.418, 0.712, 15.871], [9.671, 3.33, 18.396], [8.642, 1.43, 18.181], [8.274, 3.277, 13.697], [8.809, 5.276, 21.977], [7.758, 0.876, 11.936], [0.794, 3.368, 19.725], [8.504, 2.556, 16.278], [1.088, 6.878, 19.683], [3.112, 5.209, 22.036], [0.601, 3.421, 23.416], [6.31, 4.008, 15.316], [8.472, 8.576, 22.382], [9.985, 1.456, 23.704], [7.994, 7.315, 14.213], [10.278, 5.224, 20.157], [9.14, 10.047, 19.173], [7.468, 10.37, 22.38], [3.207, 4.958, 18.085], [10.005, 5.247, 23.757], [7.704, 10.417, 17.076], [5.486, 8.424, 21.598], [6.466, 9.226, 19.399], [3.611, 8.006, 20.078], [4.031, 6.8, 23.097], [4.397, 0.057, 22.283], [7.936, 9.233, 13.749], [0.966, 4.244, 14.475], [8.798, 5.293, 18.531], [4.586, 1.157, 20.008], [4.794, 6.267, 18.305], [0.777, 10.306, 23.31], [4.013, 4.926, 16.242], [8.896, 8.014, 16.191], [7.77, 4.575, 20.294], [9.078, 1.185, 13.549], [5.819, 0.147, 16.037], [7.092, 6.297, 12.654], [4.139, 5.544, 14.307], [1.699, 6.748, 14.88], [3.501, 8.829, 18.129], [3.048, 9.545, 14.631], [9.836, 6.43, 14.301], [6.935, 3.675, 12.062], [0.935, 9.17, 16.142], [1.978, 2.637, 13.574], [0.105, 3.345, 16.379], [10.493, 1.146, 15.191], [4.387, 6.141, 12.464], [0.33, 0.877, 17.732]]}, "structure_after_r2SCAN": {"cell_angstrom": [10.5, 10.5, 29.0], "elements": "O O Si Si Si O O O Si O O Si O O Si O Si O Si Si O O O O O Si O Si O O O O Si O Si Si O O Si O O O O Si O O O O O O Si O O Si O O O O O O Si O Si O Si Si O O O Si Si O O O O O O O Hf O O Hf O Hf O Hf Hf O Hf O Hf Hf O O Hf O O O Hf O O O O O O Hf O O Hf O O Hf O O Hf O Hf O Hf O Hf Hf Hf O Hf O Hf O O O Hf O O O O O O O O O Hf O O Hf O O O Yb Yb O Hg O Hg Yb O Hg O Hg Yb O O O", "tags": "111000111001100110111010000111100000001000100111101011110011111010111000221111211121221112211211222122211221112111112111122122111212121122111112111111111111111111", "positions_angstrom": [[4.779, 0.238, 11.146], [9.292, 1.938, 9.982], [0.253, 5.979, 10.853], [5.177, 0.056, 6.878], [10.236, 8.836, 7.264], [8.065, 0.122, 8.578], [4.988, 1.655, 17.104], [2.228, 0.327, 10.554], [7.446, 3.008, 14.962], [1.141, 4.42, 7.658], [4.697, 5.555, 5.698], [1.008, 0.434, 16.142], [6.964, 1.508, 14.525], [2.021, 5.082, 5.293], [1.091, 3.98, 6.092], [2.969, 9.068, 12.48], [0.888, 5.917, 13.795], [6.965, 6.523, 6.841], [8.12, 0.757, 10.117], [4.953, 4.92, 9.572], [1.106, 6.231, 9.509], [5.476, 10.496, 8.441], [8.233, 7.204, 9.143], [4.266, 1.364, 6.479], [8.49, 2.088, 6.849], [3.159, 6.142, 5.824], [2.283, 10.496, 5.508], [5.212, 1.0, 9.694], [1.159, 5.907, 12.217], [1.354, 2.723, 9.996], [5.615, 6.328, 10.1], [9.384, 10.019, 6.468], [2.674, 8.983, 6.022], [4.204, 9.258, 6.599], [2.622, 1.268, 6.492], [8.585, 3.684, 6.505], [8.774, 4.814, 7.685], [2.877, 6.382, 7.411], [2.382, 1.569, 9.525], [6.706, 0.15, 6.272], [2.934, 7.616, 5.14], [1.292, 8.655, 6.853], [10.507, 2.231, 12.239], [8.154, 0.487, 6.999], [1.854, 2.555, 5.913], [8.426, 9.587, 10.675], [3.313, 4.873, 9.391], [10.016, 5.465, 16.647], [6.945, 1.93, 18.875], [9.471, 7.399, 7.072], [5.328, 2.176, 18.542], [7.084, 4.106, 5.914], [5.933, 8.417, 11.622], [10.394, 2.848, 10.744], [6.657, 1.609, 9.937], [4.44, 9.112, 16.256], [10.009, 3.853, 5.659], [5.543, 4.683, 8.061], [3.033, 0.994, 13.052], [9.888, 7.363, 10.994], [9.174, 8.37, 9.868], [5.42, 3.842, 10.701], [3.211, 10.462, 11.776], [2.164, 1.002, 8.051], [5.812, 6.822, 11.643], [2.068, 5.464, 8.474], [10.044, 4.481, 10.763], [3.954, 2.006, 9.499], [5.176, 10.059, 13.978], [8.352, 6.4, 7.704], [6.032, 5.204, 6.588], [10.206, 9.215, 8.845], [9.544, 3.521, 22.011], [2.038, 10.382, 21.392], [9.814, 1.903, 20.022], [4.948, 3.736, 18.925], [1.882, 6.642, 17.658], [7.346, 4.574, 17.521], [3.48, 8.782, 21.841], [7.299, 7.043, 18.228], [7.571, 7.197, 21.105], [8.301, 8.802, 17.864], [10.122, 8.866, 23.656], [6.138, 3.95, 20.789], [2.069, 1.787, 23.317], [3.25, 1.746, 21.654], [6.062, 5.644, 16.598], [5.206, 5.865, 20.863], [6.456, 10.026, 12.501], [4.298, 3.564, 21.807], [8.855, 1.603, 21.806], [0.649, 0.246, 19.713], [1.375, 9.011, 19.138], [6.979, 4.938, 22.551], [6.064, 0.144, 20.798], [1.759, 3.728, 17.748], [9.935, 7.216, 21.77], [7.381, 7.929, 23.582], [6.106, 6.802, 22.63], [6.618, 6.986, 15.311], [10.049, 10.357, 21.516], [1.673, 3.738, 21.517], [2.15, 8.834, 23.471], [6.913, 2.196, 21.433], [9.912, 7.429, 18.396], [0.795, 7.108, 23.231], [1.892, 6.997, 21.532], [1.973, 1.838, 19.929], [5.742, 7.47, 19.59], [2.51, 5.295, 19.805], [2.061, 5.213, 23.54], [0.288, 7.308, 16.228], [2.539, 0.731, 15.796], [9.713, 3.472, 18.244], [8.705, 1.551, 18.01], [8.359, 3.382, 13.618], [8.888, 5.425, 21.772], [7.785, 0.978, 11.875], [0.84, 3.511, 19.542], [8.562, 2.655, 16.148], [1.167, 7.004, 19.516], [3.192, 5.358, 21.832], [0.68, 3.57, 23.211], [6.352, 4.135, 15.192], [8.551, 8.725, 22.177], [10.064, 1.605, 23.499], [8.067, 7.41, 14.088], [10.365, 5.372, 19.974], [9.232, 10.177, 19.006], [7.548, 10.519, 22.175], [3.255, 5.104, 17.903], [10.085, 5.396, 23.552], [7.785, 10.536, 16.925], [5.565, 8.573, 21.394], [6.539, 9.38, 19.223], [3.671, 8.099, 19.945], [4.11, 6.949, 22.892], [4.476, 0.206, 22.079], [7.97, 9.317, 13.64], [1.067, 4.366, 14.384], [8.843, 5.435, 18.364], [4.681, 1.342, 19.843], [4.816, 6.415, 18.127], [0.856, 10.455, 23.105], [4.06, 5.03, 16.099], [8.936, 8.105, 16.053], [7.857, 4.71, 20.117], [9.099, 1.252, 13.5], [5.886, 0.216, 15.894], [7.149, 6.408, 12.549], [4.214, 5.625, 14.155], [1.761, 6.899, 14.769], [3.228, 9.103, 17.887], [3.152, 9.562, 14.532], [9.909, 6.527, 14.184], [7.004, 3.738, 11.977], [0.923, 9.289, 16.054], [2.042, 2.71, 13.477], [0.15, 3.475, 16.233], [10.616, 1.293, 15.07], [4.441, 6.241, 12.316], [0.415, 1.026, 17.599]]}, "run_times": ["melt and quench of 2 cells with the learned potential PET-MAD, 64 runs (162 atoms): 2,066 to 5,110 s each on 4 vCPUs (AMD EPYC, Intel Xeon).", "r²SCAN relaxation in VASP, 114 runs (162 atoms): 1,235 to 19,064 s each on 16 vCPUs (AMD EPYC, Intel Xeon).", "HSE06 single point in VASP, 3 runs (162 atoms): 1,603 to 1,974 s each on 16 vCPUs (AMD EPYC)."]}